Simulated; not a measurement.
{"property": "hyperfine couplings of a paramagnetic defect, as ESR and ENDOR would see them", "host": "bixbyite In₂O₃", "formula": "In2O3", "defect": "Hf on a site of In next to an interstitial O", "symbol": "Hf_In–O_i", "charge": 0, "spin_S": "1/2", "lies_on": "site 2 of In's 2 kinds (6 O at a mean 2.19 Å in the crystal)", "method": "Every coupling is calculated by DFT, and not measured, in the plane-wave PAW program VASP 6.6.1 (a patched build), with the tensors as in Szász, Hornos, Marsman and Gali (Phys. Rev. B 88, 075202). Each is under its method's name: the screened hybrid HSE06; DD-PBE0, an unscreened hybrid with a share of 1/ε∞ = 0.232 of exact exchange (with ε∞ from r²SCAN in our DFT code); the meta-GGA r²SCAN; or the GGA PBEsol. With less exact exchange a trapped carrier tends to spread further. The cell has 160 sites, on r²SCAN's lattice from our DFT code, with the Γ point alone, a cutoff of 400 eV and the PAW files Hf_sv, In_d and O. The starting structure and the spin came from an earlier search over sites, shapes and spins, in r²SCAN and HSE06 in our DFT code. HSE06 relaxed it at that spin, aiming at forces under 0.05 eV/Å. Each method was then made self-consistent at that one structure and spin, from HSE06's orbitals. The contact term includes VASP's perturbative term for the core's polarisation at O, which VASP finds with a GGA's potential in every method. It leaves out the frozen core's polarisation at Hf and In. No quadrupole coupling is given for Hf, as the field gradient there depends too much on the PAW file or on spin–orbit coupling. The calculation is scalar-relativistic, with no spin–orbit coupling, and so has no g shift and no orbital term. It has no vibrations either. Nuclear spins, moments and abundances are from EasySpin's table, after Stone (IAEA INDC(NDS)-0658 and 0650).", "lab_check": "For nuclei other than transition-metal guests' own, the method passed its check against 73 measured couplings of 45 centres: HSE06's median error in a coupling's size was 7%, with 65 within 30%. DD-PBE0's was 7%, r²SCAN's 10% and PBEsol's 19%. HSE06's median error in 16 measured quadrupole couplings' sizes was 8%, and 58 of 71 centres had the point group of their source's model. Signs weren't checked, and many of the measured values were read from abstracts or from others' tables. Another 8 measured centres have no finished calculation.", "known_error": "In tests in HSE06 on a few centres, the largest coupling of the atom with the most spin changed by up to 7% in a cell twice as large (5 centres, in SiC, AlN, Si₃N₄ and HfO₂), by up to 3% with a higher cutoff and finer grids (9 centres), and by under 1% when relaxed further (10). In the first two of those tests, weaker couplings changed by up to 11% and 6%. All of those were at the Γ point. For five more centres in smaller cells of InGaZnO₄, In₂O₃ and ZnO, three of them at a mean-value point, the higher cutoff and finer grids changed none by over 4%. In narrower gaps the spin reaches further, and the errors are larger: for Se⁺ in Si, in PBEsol, 512 sites on a mesh changed the nearest Si's coupling by about 20%, and a weaker one by over a factor of two. Each PAW file was tested on a few small radicals or free ions, against all-electron X2C in PySCF in the same functional, with the coupling's operator by our own code. Each isotope below has VASP's error in a for the worst test with s-like spin, and for the worst with pure p or d spin, whose a comes from polarisation alone, where there was such a test. Those errors are percentages of the all-electron HSE06 value, and a positive one lies on the side away from zero. With p or d spin, much of r²SCAN's and PBEsol's difference from HSE06 in a is this error in the core's treatment, so b and the atoms' spins compare the functionals more fairly. The field gradients weren't tested in that way. Quadrupole couplings of B, Zn, Ga, Ge and In may be somewhat off. Searching 61 defects again, with three times the random moves, found a lower state at 7 of their 183 stable charges (4%).", "definitions": "Couplings are for H = S·A·I, with the state's whole spin S, and include the sign of the isotope's magnetic moment. The isotropic part a is the contact term. The axial part b is half of the dipolar principal value of largest size, so an axial tensor has a + 2b along its axis and a − b across it. At g = 2, 28.0 MHz splits a line by 1 mT. Vzz is the electric field gradient's principal value of largest size, and η is |Vxx − Vyy|/|Vzz|. In the methods other than HSE06, b and Vzz are from the principal values whose axes lie nearest to HSE06's. An atom's spin is the net spin, in electrons, of all the space that is nearer to it than to any other atom, so a vacancy's is shared among its neighbours. The parts by angular momentum are those within its PAW sphere, which misses much of a diffuse orbital and can take in some of a neighbour's. Places are in Å from the defect's middle. They and the axes are in the Cartesian frame of the primitive cell below. A small v is a vacancy.", "notes": ["In the search this charge was never the lowest, at any Fermi level in the gap, so it would be seen only out of equilibrium, as after light or irradiation."], "structure_in_HSE06": {"in_words": "One O lies between the sites, with 1 Hf at 2.01 Å, 4 O at 2.09 to 2.71 Å and 2 In at 2.10 to 2.58 Å. One Hf lies on a 6-fold site of In, with 7 O at 2.01 to 2.21 Å. Those two atoms are 2.01 Å apart. Of the host's other atoms, these have drawn apart: In–O from 2.21 to 2.91 Å.", "atoms_as_element_x_y_z_spin": ["O -0.15 0.63 -0.77 0.58", "Hf 0.15 -0.63 0.77 -0.02", "O 1.66 0.70 0.28 0.39", "In 0.48 2.34 -1.81 -0.01", "O -0.86 0.88 1.84 0.00", "O -1.40 -1.50 -0.46 0.02", "O -0.96 -1.82 2.21 0.00", "O 1.37 -1.86 -0.57 0.00", "O 1.72 -1.37 2.14 0.00", "O -1.01 1.39 -3.03 0.02", "In -2.23 -0.22 -2.04 0.00", "O -1.00 3.34 -0.63 0.00", "O 1.81 0.89 -2.86 0.00"]}, "spin_on_all_atoms_by_element": {"HSE06": {"Hf": -0.02, "In": -0.01, "O": 1.03}, "DD-PBE0": {"Hf": -0.02, "In": -0.01, "O": 1.03}, "r²SCAN": {"Hf": -0.02, "In": -0.01, "O": 1.02}, "PBEsol": {"Hf": -0.01, "In": 0.0, "O": 1.01}}, "isotopes": {"¹⁷O": {"I": "5/2", "γ/2π_MHz/T": -5.774, "Q_barn": -0.0256, "natural_abundance_percent": 0.038, "tests_on_radicals": {"with s-like spin": {"all_electron_a_in_HSE06_MHz": -275, "VASP's_error_percent": {"HSE06": 3, "r²SCAN": 15, "PBEsol": 6}}, "with pure p spin": {"all_electron_a_in_HSE06_MHz": -58.8, "VASP's_error_percent": {"HSE06": 5, "r²SCAN": 69, "PBEsol": 19}}, "VASP's_error_in_b_in_HSE06_percent": 2}}, "¹⁷⁷Hf": {"I": "7/2", "γ/2π_MHz/T": 1.728, "Q_barn": 3.37, "natural_abundance_percent": 18.6, "tests_on_radicals": {"with pure d spin": "none", "with s-like spin": {"all_electron_a_in_HSE06_MHz": 511, "VASP's_error_percent": {"HSE06": 10, "r²SCAN": 10, "PBEsol": 12}}, "VASP's_error_in_b_in_HSE06_percent": -7}}, "¹¹⁵In": {"I": "9/2", "γ/2π_MHz/T": 9.386, "Q_barn": 0.77, "natural_abundance_percent": 95.71, "tests_on_radicals": {"with s-like spin": {"all_electron_a_in_HSE06_MHz": 3007, "VASP's_error_percent": {"HSE06": -3, "r²SCAN": 0, "PBEsol": 1}}, "with pure p spin": {"all_electron_a_in_HSE06_MHz": -489, "VASP's_error_percent": {"HSE06": -3, "r²SCAN": 2, "PBEsol": -2}}, "VASP's_error_in_b_in_HSE06_percent": 0}}}, "about_the_shells": "No symmetry was imposed on the runs. The approximate point group has those of the crystal's operations that keep the nearby atoms within 0.07 Å (0.2 Å in a flexible network, if its bonds match), and the main spins and their couplings within 15%, in HSE06 or on a mesh if one was run. Spins and tensors are averaged over it, since the supercell and its k-point often have less symmetry than the defect. Where they split like nuclei by more than that, the group found is too low. A shell is the nuclei of one element that lie about as far from the defect's middle and whose principal values match within about 5% of the largest, by symmetry or by chance. Its values are their mean, and its place, neighbours and axis are those of one of them. Only the defect's own atoms, those with the most spin and the most strongly coupled are given, and none that lies nearly as close to the defect's image in the next cell. The values are for one frozen structure, whose spin can be gathered on fewer atoms than ESR finds. A real centre that hops or tunnels between like distortions shows their average, and one on another of the host's sites may differ.", "approximate_point_group": "C1", "shells": [{"nucleus": "¹⁷O", "count": 1, "role": "the defect's own and the one with the most spin in HSE06", "place_Å": "-0.15 0.63 -0.77", "neighbours": "1 Hf at 2.01 Å, 1 O at 2.09 Å and 1 In at 2.10 Å", "spin_on_each_atom": {"HSE06": 0.575, "DD-PBE0": 0.571, "r²SCAN": 0.547, "PBEsol": 0.501}, "spin_in_its_sphere_in_HSE06": {"s": 0.01, "p": 0.492}, "isotropic_a_MHz": {"HSE06": -47.9, "DD-PBE0": -45.9, "r²SCAN": -80.0, "PBEsol": -32.3}, "core's_part_of_a_in_HSE06_MHz": 80.4, "axial_b_MHz": {"HSE06": -92.5, "DD-PBE0": -92.0, "r²SCAN": -88.4, "PBEsol": -78.5}, "principal_values_in_HSE06_MHz": [-233, 44.8, 44.3], "axis_of_b_in_HSE06": "0.88 0.20 0.42", "quadrupole_coupling_eQVzz/h_MHz": {"HSE06": -9.57, "DD-PBE0": -9.51, "r²SCAN": -8.9, "PBEsol": -7.83}, "η_in_HSE06": 0.49}, {"nucleus": "¹⁷⁷Hf", "count": 1, "role": "the defect's own", "place_Å": "0.15 -0.63 0.77", "from_the_nearest_atom_with_the_most_spin_Å": 2.01, "neighbours": "7 O at 2.01 to 2.21 Å", "spin_on_each_atom": {"HSE06": -0.019, "DD-PBE0": -0.018, "r²SCAN": -0.017, "PBEsol": -0.014}, "spin_in_its_sphere_in_HSE06": {"s": -0.001, "p": -0.001, "d": -0.019}, "isotropic_a_MHz": {"HSE06": -22.9, "DD-PBE0": -22.4, "r²SCAN": -22.1, "PBEsol": -17.6}, "axial_b_MHz": {"HSE06": -0.62, "DD-PBE0": -0.62, "r²SCAN": -0.66, "PBEsol": -0.58}, "principal_values_in_HSE06_MHz": [-24.1, -22.3, -22.1], "axis_of_b_in_HSE06": "0.77 0.59 -0.24"}, {"nucleus": "¹⁷O", "count": 1, "place_Å": "1.66 0.70 0.28", "from_the_nearest_atom_with_the_most_spin_Å": 2.09, "neighbours": "1 Hf at 2.07 Å, 1 O at 2.09 Å and 2 In at 2.09 to 2.19 Å", "spin_on_each_atom": {"HSE06": 0.389, "DD-PBE0": 0.39, "r²SCAN": 0.39, "PBEsol": 0.391}, "spin_in_its_sphere_in_HSE06": {"s": 0.012, "p": 0.339}, "isotropic_a_MHz": {"HSE06": -78.1, "DD-PBE0": -75.8, "r²SCAN": -91.6, "PBEsol": -53.9}, "core's_part_of_a_in_HSE06_MHz": 56.1, "axial_b_MHz": {"HSE06": -64.6, "DD-PBE0": -64.7, "r²SCAN": -64.3, "PBEsol": -61.9}, "principal_values_in_HSE06_MHz": [-207, -13.8, -13.2], "axis_of_b_in_HSE06": "0.78 -0.23 0.58", "quadrupole_coupling_eQVzz/h_MHz": {"HSE06": -3.83, "DD-PBE0": -3.83, "r²SCAN": -3.74, "PBEsol": -3.66}, "η_in_HSE06": 0.19}, {"nucleus": "¹¹⁵In", "count": 1, "place_Å": "-2.23 -0.22 -2.04", "from_the_nearest_atom_with_the_most_spin_Å": 2.58, "neighbours": "6 O at 2.12 to 2.27 Å", "spin_on_each_atom": {"HSE06": 0.002, "DD-PBE0": 0.003, "r²SCAN": 0.002, "PBEsol": 0.005}, "spin_in_its_sphere_in_HSE06": {"s": -0.003, "p": -0.001, "d": 0.003}, "isotropic_a_MHz": {"HSE06": -83.5, "DD-PBE0": -82.1, "r²SCAN": -82.7, "PBEsol": -49.4}, "axial_b_MHz": {"HSE06": 2.76, "DD-PBE0": 2.79, "r²SCAN": 2.56, "PBEsol": 3.12}, "principal_values_in_HSE06_MHz": [-86.6, -86.0, -78.0], "axis_of_b_in_HSE06": "0.77 0.29 0.57", "quadrupole_coupling_eQVzz/h_MHz": {"HSE06": -158, "DD-PBE0": -157, "r²SCAN": -151, "PBEsol": -150}, "η_in_HSE06": 0.99}, {"nucleus": "¹¹⁵In", "count": 1, "place_Å": "0.48 2.34 -1.81", "from_the_nearest_atom_with_the_most_spin_Å": 2.1, "neighbours": "6 O at 2.10 to 2.23 Å", "spin_on_each_atom": {"HSE06": -0.006, "DD-PBE0": -0.006, "r²SCAN": -0.005, "PBEsol": -0.003}, "spin_in_its_sphere_in_HSE06": {"s": -0.003, "p": -0.004}, "isotropic_a_MHz": {"HSE06": -68.3, "DD-PBE0": -65.9, "r²SCAN": -60.4, "PBEsol": -49.9}, "axial_b_MHz": {"HSE06": -1.77, "DD-PBE0": -1.69, "r²SCAN": -1.37, "PBEsol": -0.79}, "principal_values_in_HSE06_MHz": [-71.9, -66.8, -66.3], "axis_of_b_in_HSE06": "0.33 -0.56 0.76", "quadrupole_coupling_eQVzz/h_MHz": {"HSE06": 187, "DD-PBE0": 187, "r²SCAN": 179, "PBEsol": 182}, "η_in_HSE06": 0.34}, {"nucleus": "¹¹⁵In", "count": 1, "place_Å": "2.77 -0.25 -1.35", "from_the_nearest_atom_with_the_most_spin_Å": 3.11, "neighbours": "6 O at 2.13 to 2.27 Å", "spin_on_each_atom": {"HSE06": -0.003, "DD-PBE0": -0.003, "r²SCAN": -0.003, "PBEsol": -0.002}, "spin_in_its_sphere_in_HSE06": {"s": -0.002, "p": -0.002}, "isotropic_a_MHz": {"HSE06": -46.7, "DD-PBE0": -45.6, "r²SCAN": -50.2, "PBEsol": -49.3}, "axial_b_MHz": {"HSE06": -1.3, "DD-PBE0": -1.26, "r²SCAN": -1.38, "PBEsol": -1.1}, "principal_values_in_HSE06_MHz": [-49.3, -45.7, -45.1], "axis_of_b_in_HSE06": "-0.54 0.43 0.72", "quadrupole_coupling_eQVzz/h_MHz": {"HSE06": 171, "DD-PBE0": 170, "r²SCAN": 164, "PBEsol": 165}, "η_in_HSE06": 0.07}, {"nucleus": "¹¹⁵In", "count": 1, "place_Å": "2.84 2.33 0.85", "from_the_nearest_atom_with_the_most_spin_Å": 3.8, "neighbours": "6 O at 2.09 to 2.22 Å", "spin_on_each_atom": {"HSE06": 0.001, "DD-PBE0": 0.001, "r²SCAN": 0.001, "PBEsol": 0.002}, "spin_in_its_sphere_in_HSE06": {"s": -0.002, "d": 0.002}, "isotropic_a_MHz": {"HSE06": -41.6, "DD-PBE0": -40.1, "r²SCAN": -47.0, "PBEsol": -36.0}, "axial_b_MHz": {"HSE06": 2.95, "DD-PBE0": 3.01, "r²SCAN": 2.81, "PBEsol": 3.29}, "principal_values_in_HSE06_MHz": [-44.7, -44.5, -35.7], "axis_of_b_in_HSE06": "0.30 0.95 0.01", "quadrupole_coupling_eQVzz/h_MHz": {"HSE06": 146, "DD-PBE0": 146, "r²SCAN": 138, "PBEsol": 139}, "η_in_HSE06": 0.79}, {"nucleus": "¹⁷O", "count": 1, "place_Å": "-1.40 -1.50 -0.46", "from_the_nearest_atom_with_the_most_spin_Å": 2.49, "neighbours": "3 In at 2.11 to 2.23 Å and 1 Hf at 2.16 Å", "spin_on_each_atom": {"HSE06": 0.022, "DD-PBE0": 0.022, "r²SCAN": 0.026, "PBEsol": 0.031}, "spin_in_its_sphere_in_HSE06": {"s": 0.001, "p": 0.021}, "isotropic_a_MHz": {"HSE06": -6.87, "DD-PBE0": -6.84, "r²SCAN": -8.14, "PBEsol": -7.18}, "core's_part_of_a_in_HSE06_MHz": 3.38, "axial_b_MHz": {"HSE06": -4.3, "DD-PBE0": -4.33, "r²SCAN": -5.0, "PBEsol": -5.45}, "principal_values_in_HSE06_MHz": [-15.5, -2.7, -2.45], "axis_of_b_in_HSE06": "0.19 0.96 -0.21", "quadrupole_coupling_eQVzz/h_MHz": {"HSE06": -0.98, "DD-PBE0": -0.97, "r²SCAN": -0.86, "PBEsol": -1.0}, "η_in_HSE06": 0.76}], "agreement_between_methods": {"about": "Each is against HSE06. The overlap is 1 − Σ|s − s′|/Σ(|s| + |s′|) over all atoms, and is 1 where their spins are the same. The counts and the mean are over the shells above that have a principal value of 5 MHz or more in HSE06, and the mean is of the changes' sizes, in the principal value whose axis lies nearest to that of HSE06's largest. DD-PBE0 has nearly HSE06's share of exact exchange in this host, so their agreement is little test.", "DD-PBE0": {"overlap_of_the_atoms'_spins": 1.0, "shells_with_the_same_sign_of_a": "8 of 8", "same_strongest_shell": true, "mean_change_in_the_largest_principal_value_percent": 2}, "r²SCAN": {"overlap_of_the_atoms'_spins": 0.97, "shells_with_the_same_sign_of_a": "8 of 8", "same_strongest_shell": true, "mean_change_in_the_largest_principal_value_percent": 9}, "PBEsol": {"overlap_of_the_atoms'_spins": 0.93, "shells_with_the_same_sign_of_a": "8 of 8", "same_strongest_shell": true, "mean_change_in_the_largest_principal_value_percent": 19}}, "host_crystal": {"space_group": "Ia-3", "primitive_cell_Å": ["5.0785 5.0785 5.0785", "5.0785 -5.0785 -5.0785", "-5.0785 5.0785 -5.0785"], "supercell_matrix": [[-1, 1, 0], [-1, -1, -2], [-1, -2, -1]], "nearest_image_Å": 14.4}, "run_times": ["a rough start in PBEsol or PBEsol+U, an HSE06 relaxation, and the couplings in HSE06 and then in the three other methods, in VASP (161 atoms): 6,099 s on 32 vCPUs (AMD EPYC)."]}